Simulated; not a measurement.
{"film": "amorphous In–Sn–Zn oxide (In:Sn:Zn = 1:1:1)", "defect": "one added H", "series": "Added H atoms in amorphous In–Sn–Zn oxide (In:Sn:Zn = 1:1:1), from site to site", "method": "Plane-wave PAW DFT in our DFT code, at the one k-point (¼, ¼, ¼) and at the film's own fixed lattice. r²SCAN found the structures, with the middle of a smooth cutoff at 330 eV in the searches and then at 540 eV. HSE06, DD-PBE0 and HISS are single points at those structures, at 510 eV. DD-PBE0 has 1/ε∞ = 0.256 of exact exchange, by the film's calculated ε∞, and HISS is a double range-separated hybrid. An even number of electrons was relaxed without spin, and then tested for a lower magnetic state in r²SCAN, but in the hybrids only at saddles with a narrow gap. \"HSE06, relaxed\" is no single point, but has each structure converged again in HSE06. At each charge DFT relaxed starting structures about the site, and for a full shell that stayed there a learned potential proposed more. The lowest form at the site was taken, which needn't be the lowest in the cell. Where hops were searched, it then settled, step by step, into any lower minimum that it reaches with its electrons kept, either over less than 0.2 eV or, if that minimum is no hop away, by a way no higher than its lowest hop. Values are for the settled form unless they say otherwise. H was searched throughout one sphere, of radius 3.5 Å about an O, so its forms lie at different places. At +1 it's a hydroxyl. At −1 it was searched as H⁻ on metal, and separately as a hydroxyl beside two electrons that metals trap within 4.2 Å of the H, and a level takes the lower of those in each method unless it says otherwise. That second search mostly began by drawing two metals together as the O between them made way, or by making room for a lone pair on any Sn, Sb or Ge. It had no learned potential, hops or settling, so how fast its form arises is unknown, and charge 0 wasn't started from it. A formation energy has the Fermi level at the conduction edge, counts O from ½O₂ and H from ½H₂ at rest, and has Kumagai and Oba's correction for a charge's images. A level (q/q′) is the Fermi level at which those charges tie. Levels are counted from the same method's conduction edge in the perfect cell, with its atoms at rest, so a negative one is in the gap and a positive one in the band. That edge is at Γ, from a 2×2×2 mesh. Electrons that spread over more than a quarter of the atoms are the band's, and give no value. Atoms' shares and charges, lengths and harmonic wavenumbers are r²SCAN's. A free energy adds the ideal gas and three modes for each atom that comes or goes, and no other change in the film's vibrations or edges. To see whether the glass itself had relaxed, each full shell's form was undone, with any missing O put back in the best of up to 25 holes. A form one hop away wasn't, and may include such a gain. It's the end of one of the lowest few hops, and others may end lower. A metal counts as bonded to O and to H within 2.65 and 2.45 Å for In, 2.6 and 2.35 Å for Sn and 2.5 and 2.25 Å for Zn. A bond to O is broken or made if it passes that by 0.15 Å on both sides. Coordinates are in Å from the O, the vacant site, the H or the middle of two H.", "film's_making": "The film is modelled by 6 cubic and periodic cells of 150 atoms, with no surface and no hydrogen of their own. They're fully oxidised (In at +3, Sn at +4, Zn at +2), so no cation dopes them, and they have no carriers. A learned potential cooled each from a melt, at 30 K/ps from 1,900 to 700 K, at no pressure. Its cations began mixed at random, and cells so small can't show whether they would separate. 1 more of this film's cells was dropped for beginning to crystallise. r²SCAN relaxed the cells to zero pressure, though a cube keeps a shear stress, mostly of 1 to 2 GPa, and aged them: it put a vacancy (neutral, and +2) or a proton at each O, or a hydride beside each metal atom, relaxed, undid that and relaxed again, and kept forms that were over 0.04 eV lower with no O–O or metal–metal bond. A wider search can still find lower ones. A sputtered or ALD film isn't made so, and its structure may differ.", "known_errors": "A random sample of defects was repeated, across some tens of amorphous oxides of In or Sn with various other cations. At the same structures, 34 r²SCAN levels differed in VASP by 0.03 eV, and 70 formation energies by 0.05 (root mean squares; 2 and 4% of the gap). From each method's conduction edge, 136 levels lay on average 0.53 eV higher in r²SCAN than in the RPA with G₀W₀'s edge, and 0.38 higher in HSE06 (20 and 14% of G₀W₀'s gap). DD-PBE0's and HISS's differed from the RPA's by 2 and 4% of it (root mean squares), though their gaps are 19 and 23% wider. None of those was a one-electron level, or that of a hydroxyl's own search. At 16 sites in ten oxides with other cations than In, Ga and Zn, about 50% more starts were added to r²SCAN's search for a hydroxyl at −1. Fourteen kept their energy within 0.05 eV. One came out 0.09 eV higher, and one 0.74 lower, which lowers its level by about a third of r²SCAN's gap. The following tests are of the same methods in amorphous In–Ga–Zn oxides. At 34 sites r²SCAN's search was repeated with twice the effort and another seed. Of their 60 forms, 49 kept their energy within 0.05 eV. Seven came out lower, by up to 0.4 eV (about 30% of r²SCAN's gap), and four higher, by up to 0.75. Forms in five compositions were relaxed again in cells eight times as large, in r²SCAN at the lower cutoff and with no new search. Some bare vacancies then gave their electrons to the band, and fell by 0.4 to 1.5 eV (30% of r²SCAN's gap or more), so the small cell can hold forms that a film wouldn't. They were all three neutral ones whose filled level lay within 0.3 eV of the conduction edge, three of 13 from there to 0.7, and seven of nine at +1 within 0.6, but none of 13 deeper forms. With electrons kept at the defect, 39 levels moved by 0.05 eV (root mean square; 4% of that gap), and 81 formation energies by 0.06, but 20 others, in which more than five atoms move over 0.5 Å, by 0.18 (15%). Those tests were made before the hydroxyl was searched at −1. With about twice the starts its energy stayed within 0.05 eV at 17 of 24 sites, fell at six, by up to 0.3 eV (about 25% of r²SCAN's gap), and rose at one, by 0.4. A site then also starts from the whole cell's other minima, which lowered about one in eight, by a median of 0.3 eV and up to 1.2. Others may be missed by as much. In cells eight times as large, 20 forms with two electrons trapped beside one H were relaxed again too. Five of the nine whose filled level lay over r²SCAN's conduction edge or within 0.3 eV of it gave them to the band, but none of 11 deeper ones. With their electrons kept, their levels moved by 0.05 eV (root mean square; 3% of r²SCAN's gap). With the hydroxyl, 13 r²SCAN levels differed in VASP by 0.02 eV (2% of the gap), and 11 lay on average 0.57 eV over the RPA's, HSE06's 0.36 over, DD-PBE0's 0.04 under and HISS's 0.06 over (19, 12, 1 and 2% of G₀W₀'s gap). The correction for images puts its whole charge at the H, which by a model of two point charges lowers its level by about 0.02 eV.", "lab_check": "Nothing that this method gives for defects in this film has been checked against measurements. Against six measured amorphous oxides with Sn or Mg, HSE06's gaps were on average 31% too narrow, and HISS's and DD-PBE0's 12 and 15% off (root mean squares). What follows is of the same method in oxides of In, Ga and Zn alone. We found no measured thermodynamic level or formation energy of this defect in an amorphous film, so those and their trends with composition are unchecked. r²SCAN and HSE06 make H a shallow donor in crystalline ZnO, In₂O₃ and β-Ga₂O₃, as H or muonium is observed to be, while DD-PBE0 and HISS put its (+1/−1) level 0.3 eV under β-Ga₂O₃'s conduction edge. In dense amorphous InGaZnO₄ each method makes the lowest H⁺ stabler than the lowest H⁻ up to the conduction edge, in all eight cells, and in HSE06 no neutral atom was stable at any of 58 sites, as measured carriers and muons imply. A hydroxyl beside two trapped electrons, which was searched after that check, is stabler than the cell's lowest H⁺ at the edge in one of them in DD-PBE0 and HISS, and in none in r²SCAN or HSE06. With no bar set, H⁻'s filled level there (at the 50 or so sites where it stood out from the valence band) was on average 27% shallower in HSE06 than a measured state that grows with H but may be OH's, and 3 to 6% deeper in HISS and DD-PBE0. Five of hydrogen's harmonic wavenumbers in crystalline ZnO and In₂O₃ were 5.3% from measured ones in r²SCAN (root mean square, with the stretches' anharmonicity taken out), which just misses our bar of 5%. HSE06's gap of amorphous InGaZnO₄ is 21% under measured ones, and DD-PBE0's and HISS's are 8 to 9% over.", "cell": {"atoms": "In20 Sn20 Zn20 O90", "side_Å": 12.47, "film's_density_g/cm³": 6.49}, "site": "cell 5, site 149, an O that was chosen at random, apart from its cell's others", "cell's_gap_eV": {"r²SCAN": 1.17, "HSE06": 2.24, "DD-PBE0": 2.99, "HISS": 3.19, "HSE06, relaxed": 2.33}, "calculated_static_permittivity_in_the_correction": 15.0, "charges": [{"charge": "+1", "starting_structures": "54, of which 15 went to another place or bonding", "hydrogen_is": "a hydroxyl", "hydrogen": [{"nearest_O_Å": 0.967, "next_O_Å": 2.11, "between_those_O_Å": 2.59, "nearest_O's_metals": "In at 2.09 Å (5 O), Zn at 2.10 Å (5 O), In at 2.14 Å (6 O)", "Bader_charge_e": 0.61}], "from_the_chosen_site_Å": 3.46, "film's_change": {"furthest_move": "In by 1.09 Å", "move_over_0.5_Å": "3 In and 4 O", "bonds_broken": "3 In–O", "bonds_made": "5 In–O and 1 Zn–O"}, "atoms_within_3.5_Å_xyz": "H 0.00 0.00 0.00; O -0.62 -0.20 0.72; O -0.49 -1.17 -1.68; O 2.00 -1.27 -0.03; Zn -1.49 -1.93 -0.08; In 0.47 -0.66 2.45; In -2.50 0.82 0.68; O -1.66 2.22 -0.57; Sn 1.50 -1.89 -1.83; O 2.09 0.50 2.17; Sn -1.60 0.11 -2.87; O -3.03 0.21 -1.44; O 0.70 -2.68 2.13", "H's_wavenumbers_cm⁻¹": [3719, 826, 720], "formation_energy_eV": {"r²SCAN": -1.39, "HSE06": -1.29, "DD-PBE0": -0.96, "HISS": -1.01, "HSE06, relaxed": -1.23}, "of_which_the_images'_correction_in_r²SCAN_eV": 0.06}, {"charge": "0", "searched_without": "any start from the hydroxyl beside trapped electrons, which with one electron may be a form too, and the lowest", "starting_structures": "2, of which 2 gave electrons to the conduction band", "no_form": "r²SCAN found none here, and the hybrids weren't tried."}, {"charge": "−1", "searched_as": "H⁻ on metal", "starting_structures": "45, of which 8 went to another place or bonding and 13 gave electrons to the conduction band", "hydrogen_is": "H on metal", "hydrogen": [{"nearest_O_Å": 2.449, "its_metals": "Sn at 1.84 Å (4 O), In at 2.28 Å (5 O)", "Bader_charge_e": -0.42}], "from_the_chosen_site_Å": 2.8, "film's_change": {"furthest_move": "O by 0.78 Å", "move_over_0.5_Å": "2 O", "bonds_broken": "1 Sn–O", "bonds_made": "2 Zn–O"}, "atoms_within_3.5_Å_xyz": "H 0.00 0.00 0.00; Sn 1.56 0.48 -0.85; In -1.29 1.88 0.09; O 0.34 2.02 -1.34; O 2.25 0.64 1.04; O 1.49 -1.38 -1.82; O -1.16 -0.44 -2.45; O 0.85 -2.68 0.74; Zn 0.91 0.84 2.65; O -0.71 1.80 2.23; O -1.89 -1.78 1.39; O -3.05 0.96 0.41; O 1.00 -1.00 3.02; In 2.56 -1.53 1.72", "H's_wavenumbers_cm⁻¹": [1405, 836, 735], "highest_filled_Kohn–Sham_level_with_over_8%_on_H,_where_near_or_over_the_valence_edge_eV": {"HSE06": -1.96, "DD-PBE0": -2.7, "HISS": -2.79, "HSE06, relaxed": -1.97}, "formation_energy_eV": {"r²SCAN": 1.66, "HSE06": 1.53, "DD-PBE0": 1.19, "HISS": 1.18, "HSE06, relaxed": 1.47}, "of_which_the_images'_correction_in_r²SCAN_eV": 0.08, "a_lower_form_one_hop_away": {"hop": "H moves among the metals", "barrier_in_r²SCAN_eV": 0.5, "formation_energy_eV": {"r²SCAN": 1.57, "HSE06": 1.45, "DD-PBE0": 1.11, "HISS": 1.08, "HSE06, relaxed": 1.38}}, "to_add_for_a_free_energy_eV": {"for its H, against 0.05 bar of H₂": {"100 °C": 0.3}}}, {"charge": "−1", "searched_as": "a hydroxyl beside two trapped electrons", "starting_structures": "132, of which 84 gave electrons to the conduction band, 9 went to another place or bonding and 1 trapped their charge elsewhere in the film", "hydrogen_is": "a hydroxyl", "hydrogen": [{"nearest_O_Å": 0.981, "next_O_Å": 1.82, "between_those_O_Å": 2.75, "nearest_O's_metals": "Sn at 2.12 Å (5 O), In at 2.14 Å (6 O)", "Bader_charge_e": 0.63}], "trapped_electrons": {"of_the_highest_filled_level": "Sn with 4 O has 31% (and gains 0.98 e)"}, "from_the_chosen_site_Å": 3.06, "film's_change": {"furthest_move": "O by 2.92 Å", "move_over_0.5_Å": "6 O and 1 In", "bonds_broken": "3 In–O and 3 Sn–O", "bonds_made": "2 In–O, 2 Sn–O and 2 Zn–O"}, "atoms_within_3.5_Å_xyz": "H 0.00 0.00 0.00; O 0.36 0.79 -0.46; O -1.24 -1.00 0.88; O 1.45 -0.25 2.17; In -0.78 2.60 -0.39; Sn 2.19 1.30 -1.41; In -0.16 -1.38 2.59; Zn 1.43 1.63 2.07; Sn 0.81 -2.57 -1.40; O -0.69 0.25 -3.07; O -0.20 2.61 1.80; In -3.03 0.04 1.00; O -2.62 1.82 0.05; O -1.39 -2.40 -1.63; O 2.13 -0.48 -2.39; O 2.84 1.48 0.47; Zn -2.07 -2.64 0.22; In 3.20 -0.64 1.19; O 0.94 2.78 -1.89", "H's_wavenumbers_cm⁻¹": [3383, 953, 654], "trapped_electrons'_Kohn–Sham_level_eV": {"r²SCAN": -0.07, "HSE06": -0.59, "DD-PBE0": -1.28, "HISS": -1.07, "HSE06, relaxed": -0.73}, "formation_energy_eV": {"r²SCAN": 0.56, "HSE06": 0.27, "DD-PBE0": -0.05, "HISS": -0.05, "HSE06, relaxed": 0.23}, "of_which_the_images'_correction_in_r²SCAN_eV": 0.1, "relaxed_at_+1,_in_r²SCAN_at_the_lower_cutoff": {"over_the_form_given_at_+1_eV": 1.43, "film's_furthest_atom_from_its_first_place_Å": 2.78}}], "level_(+1/−1)_from_the_conduction_edge_eV": {"r²SCAN": 0.98, "HSE06": 0.78, "DD-PBE0": 0.45, "HISS": 0.48, "HSE06, relaxed": 0.73}, "that_level_with_each_form_at_−1_eV": {"searched as H⁻ on metal": {"r²SCAN": 1.53, "HSE06": 1.41, "DD-PBE0": 1.08, "HISS": 1.1, "HSE06, relaxed": 1.35}, "searched as a hydroxyl beside two trapped electrons": {"r²SCAN": 0.98, "HSE06": 0.78, "DD-PBE0": 0.45, "HISS": 0.48, "HSE06, relaxed": 0.73}}, "that_level_with_the_lower_forms_one_hop_away_eV": {"r²SCAN": 0.98, "HSE06": 0.78, "DD-PBE0": 0.45, "HISS": 0.48, "HSE06, relaxed": 0.73}, "stable_charge_at_the_conduction_edge,_before_any_hop": {"r²SCAN": "+1", "HSE06": "+1", "DD-PBE0": "+1", "HISS": "+1", "HSE06, relaxed": "+1"}, "those_methods_agree_on_it": true, "repeats": [{"method": "Exact exchange with RPA correlation in our DFT code, on r²SCAN's orbitals, with a screening cutoff of 200 eV and at the same k-point and structures. The program warns of so coarse a mesh, but in one InGaZnO₄ cell a 2×2×2 one moved a level and two barriers by under 0.01 eV (about 1% of a barrier). The gap and the edge are G₀W₀'s, on r²SCAN, with a 2×2×2 mesh and a screening cutoff of 100 eV, and the images' correction is r²SCAN's.", "cell's_gap_eV": 2.56, "level_(+1/−1)_with_the_first_form_at_−1,_from_the_conduction_edge_eV": 0.99}], "notes": ["In the second form at −1, in r²SCAN, the highest filled level lies over the conduction edge or within 0.3 eV of it, so in a larger cell the band may take its electrons.", "In the second form at −1, the film doesn't go back once the defect is undone, but in r²SCAN stays 2.10 eV over where it began."], "note_on_the_runs": "A run of rough relaxations has up to four, with the time of all and the steps of the longest.", "run_times": ["rough r²SCAN relaxations of a search, in our DFT code, 69 runs (150 to 151 atoms): 58 to 2,708 s each on 4 vCPUs (AMD EPYC, Intel Xeon).", "relaxations with a learned potential, and not DFT, 2 runs (151 atoms): 6 s each on one shared H100.", "r²SCAN relaxation and single point, in our DFT code, 6 runs (150 to 151 atoms): 127 to 704 s each on 8 vCPUs (AMD EPYC, Intel Xeon).", "single points in HSE06, DD-PBE0, HISS, with the search for lower states, in our DFT code, 4 runs (150 to 151 atoms): 36 to 77 s each on one H100.", "HSE06 relaxation and single point, in our DFT code, 4 runs (150 to 151 atoms): 21 to 34 s each on one H100.", "r²SCAN force constants by finite differences, in our DFT code, 3 runs (151 atoms): 176 to 478 s each on 8 vCPUs (AMD EPYC, Intel Xeon).", "the molecule H₂ in each method, in our DFT code (2 atoms): 73 s on one H200.", "single point with r²SCAN, then GW, in our DFT code (150 atoms): 37 s on one H100.", "single point with r²SCAN, then the RPA, in our DFT code, 2 runs (151 atoms): 79 to 80 s each on one H100.", "single points in r²SCAN, HSE06, DD-PBE0, HISS, with the search for lower states, in our DFT code (150 atoms): 4,268 s on 32 vCPUs (Intel Xeon).", "single points in HSE06, with the search for lower states, in our DFT code (150 atoms): 640 s on 32 vCPUs (AMD EPYC)."]}